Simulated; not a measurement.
{"formula": "KTaF6", "space_group": "Fm-3m", "property": "spin–orbit splittings at the band edges", "method": {"name": "r²SCAN with spin–orbit coupling", "program": "dft", "known_error": "In our tests on 11 semiconductors with no atom heavier than tellurium, r²SCAN's split-off energies were typically 5% under the measured ones (in Carrier and Wei, arXiv:cond-mat/0403409), while its gaps are usually too narrow, and its spin splittings have had only one test against measurement (Sakano et al., arXiv:1205.3005)."}, "notes": ["The bands, and so the gap, were made self-consistent with spin–orbit coupling, with no atom moved.", "The crystal has an inversion, which with time reversal keeps every level twofold, so no band's spins are split.", "The remaining notes are on the crystal's structure and ground state.", "The gap of a halide in r²SCAN is typically 25 to 35% too narrow, by our tests.", "With spin–orbit coupling a gap in r²SCAN is usually too narrow, so it needn't be nearer the real one than the gap without."], "values": {"r²SCAN_gap_without_the_coupling_eV": 7.26, "r²SCAN_gap_with_the_coupling_eV": 7.1, "valence_top_at": "Γ", "conduction_bottom_at": "Γ", "valence_spin_splitting_meV": 0, "valence_spin_splitting_coefficient_α_eV_Å": 0, "conduction_split_off_energy_eV": 0.48, "conduction_spin_splitting_meV": 0, "conduction_spin_splitting_coefficient_α_eV_Å": 0}, "structure": {"cell": {"a": 9.101}, "sites": [["K", "4a", 0, 0, 0], ["Ta", "4b", 0.5, 0.5, 0.5], ["F", "24e", 0.2905, 0, 0]], "relaxed_in": "r²SCAN", "starting_structure": "a guess, made by putting other elements into another crystal's structure, and relaxing or resizing it with learned potentials"}, "ground_state": {"method": "r²SCAN", "program": "dft", "energy_above_hull_meV_per_atom": 13, "magnetic_order": "none"}, "notes_on_the_results": {"notes": ["Without the coupling, the valence edge at Γ has three levels within 1.0 meV. With it, the second pair of levels there lies under 1 meV lower than the first, and the third 32 meV lower. The closest fit to one threefold level has a split-off energy of 32 meV. That doesn't count as a value, since unrelated levels can fit so small an energy by chance.", "Without the coupling, the conduction edge at Γ has three levels within 1.0 meV. With it, the second pair of levels there lies under 1 meV higher than the first, and the third 482 meV higher. That fits one threefold level which the crystal field has split, with a split-off energy of 482 meV, though the levels' orbitals weren't examined.", "The remaining notes are on the crystal's structure and ground state.", "The crystal's relaxation began in space group R-3 with 8 atoms in the primitive cell, and ended within 0.03 Å of the higher symmetry of space group Fm-3m.", "The crystal lies 13 meV per atom above another structure of this formula, one from the Materials Project in space group P4_2/mcm."]}, "run_times": {"this_property": ["r²SCAN+SOC single point with band energies (8 atoms, 4×4×4 k-mesh, with a search for the band edges over many further k-points): 4 s on 16 vCPUs (AMD EPYC)."]}}